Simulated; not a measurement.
{"material": "Mo(110) on HfO₂(−111) (baddeleyite structure)", "family": "metal films on oxides and halides", "design": {"metal": "Mo(110)", "substrate": "HfO2(-111)"}, "interface": "Mo(110) on HfO₂(−111) (baddeleyite structure)", "metal_structure": "bcc", "model": "A clean film on a clean face, at 0 K. It is strained to a common cell with at least six of its atoms to a layer, and never to a smaller one or a multiple of that, even where the two lattices match, so it usually meets the face at many different sites. The work of adhesion is the work to part them, or twice the metal's surface energy if that is less. The contact angle follows from it by the Young–Dupré equation.", "method": "r²SCAN+rVV10 with PAW at 450 eV, in the DFT code. The learned potential PET-MAD searched for the face's reconstruction and the film's placing, and DFT relaxed the lowest that it found, with the ceramic's lower half held and the film's outer layers rigid. There is no dipole correction. Each material's crystal and surface energy, and an insulator's band edges, were calculated once beforehand, and aren't among this design's timed runs.", "check_against_measurements": {"summary": "The work of adhesion was compared with published wetting, mostly read at second hand (Harding 1970, Ogino 1973, Li 1992, Gladkikh 2015, and others). Nearly all is of liquid drops, whose works were divided by 0.78, the median ratio of the liquids' measured tensions to the calculated surface energies. On 46 pairs, changes were 0.73 J/m² off, against 0.84 for predicting none, but changes of substrate alone were no better than predicting none, and Fe, Co and Ni on silica came out about 1 J/m² too low. So the least change is supported only for a change of metal. A single contact angle, fitted to all pairs, does better, at 0.60. Pairs that reacted in the laboratory were left out, though some are allowed here, such as Ti on MgO. The angle was not scored, and the height and the barrier are unchecked. Three pairs that were found later, on Y₂O₃ and BaTiO₃, were missed by 0.4 to 0.6 J/m², and leave those figures nearly as they are. Only 16 of the listed crystals were compared, so the rest are unchecked, as are films of Sb, Bi and compounds.", "properties": {"work of adhesion": {"bar": "missed, with an error in a change of 0.73 J/m² where at most 0.45 was allowed, and 73% of signs right where 80% were needed", "least_change_taken_as_resolved": "0.8 J/m²"}}, "failed": {"a work of adhesion's change between two substrates": "an error in a change of 0.68 J/m², against a bar of 0.45 and 0.60 for predicting no change"}}, "work_of_adhesion_J_per_m2": 1.77, "work_to_part_J_per_m2": 1.77, "work_to_part_before_sides_relax_J_per_m2": 2.67, "work_to_part_by_PET_MAD_J_per_m2": 1.24, "given_back_as_sides_relax_J_per_m2": {"film": 0.2, "ceramic": 0.71}, "contact_angle_degrees": 118, "metal_surface_energy_J_per_m2": 3.37, "ceramic_surface_energy_mean_of_both_faces_J_per_m2": 1.49, "first_layer_above_highest_ceramic_atom_angstrom": 1.54, "first_layer_to_nearest_ceramic_atom": {"Mo–O": {"least_angstrom": 2.02, "mean_angstrom": 2.43, "film_atoms": 13, "film_atoms_near_the_least": 8, "near_means_within_angstrom": 0.35}, "Mo–Hf": {"least_angstrom": 2.87, "mean_angstrom": 3.17, "film_atoms": 13, "film_atoms_near_the_least": 8, "near_means_within_angstrom": 0.35}}, "in_the_top_angstrom_of_a_cell_of_the_bare_face": "4 O and 1 Hf", "area_angstrom2": 87.3, "film_principal_strains": [0.0249, -0.0622], "angle_as_laid_between_film_shortest_in_plane_bond_and_face_shortest_repeat_degrees": 21.4, "k_mesh": [4, 2, 1], "electron_barrier_with_HSE06_edges_eV": 1.82, "ceramic_HSE06_gap_on_its_mesh_eV": 5.71, "barrier_range_over_the_middle_atoms_eV": 0.84, "barrier_definition": "The bulk's HSE06 conduction edge, lined up on the electrostatic potential at the slab's middle atoms, less the slab's r²SCAN+rVV10 Fermi level. The range is the span of those atoms' line-ups. That span is between single sites of a thin, relaxed slab, and isn't the mean's error. In 173 test designs the innermost atoms alone moved the mean by at most about 0.25 eV.", "bulk_HSE06_and_r2SCAN_edges_seconds_on_16_CPUs": 60, "crystals": ["HfO₂ is indexed in P21/c, with a = 5.092 Å, b = 5.184 Å, c = 5.259 Å, β = 99.3°, as DFT relaxed it."], "structure_relaxed_by_PET_MAD": {"cell_angstrom": [[6.702, 0.0, 0.0], [-0.258, 13.026, 0.0], [0.0, 0.0, 28.175]], "elements": ["O", "O", "O", "O", "O", "O", "Hf", "Hf", "O", "O", "Hf", "Hf", "Hf", "Hf", "O", "O", "Hf", "Hf", "O", "O", "O", "O", "O", "O", "O", "O", "O", "O", "O", "O", "Hf", "Hf", "O", "O", "Hf", "Hf", "Hf", "Hf", "O", "O", "Hf", "Hf", "O", "O", "O", "O", "O", "O", "O", "O", "O", "O", "O", "O", "Hf", "Hf", "O", "O", "Hf", "Hf", "Hf", "Hf", "O", "O", "Hf", "Hf", "O", "O", "O", "O", "O", "O", "Mo", "Mo", "Mo", "Mo", "Mo", "Mo", "Mo", "Mo", "Mo", "Mo", "Mo", "Mo", "Mo", "Mo", "Mo", "Mo", "Mo", "Mo", "Mo", "Mo", "Mo", "Mo", "Mo", "Mo", "Mo", "Mo", "Mo", "Mo", "Mo", "Mo", "Mo", "Mo", "Mo", "Mo", "Mo", "Mo", "Mo", "Mo", "Mo", "Mo", "Mo", "Mo", "Mo", "Mo", "Mo", "Mo", "Mo", "Mo", "Mo", "Mo", "Mo", "Mo"], "positions_angstrom": [[1.703, 1.59, 5.5], [4.925, 8.103, 5.5], [4.651, 2.442, 5.941], [1.171, 8.955, 5.941], [3.186, 5.781, 6.031], [6.408, 12.294, 6.031], [6.648, 1.502, 6.378], [3.168, 8.015, 6.378], [0.093, 3.618, 6.38], [3.315, 10.131, 6.38], [4.805, 4.388, 6.647], [1.325, 10.902, 6.647], [1.404, 5.097, 6.925], [4.626, 11.61, 6.925], [6.168, 5.974, 6.684], [2.688, 12.487, 6.684], [3.057, 1.513, 6.936], [6.279, 8.026, 6.936], [2.854, 3.661, 7.434], [6.076, 10.174, 7.434], [5.052, 0.548, 7.64], [1.572, 7.061, 7.64], [1.117, 1.445, 7.983], [4.339, 7.959, 7.983], [5.04, 4.091, 8.615], [1.56, 10.605, 8.615], [1.119, 4.788, 8.985], [4.341, 11.302, 8.985], [3.332, 1.727, 9.221], [-0.148, 8.24, 9.221], [3.088, 3.913, 9.527], [6.31, 10.426, 9.527], [3.292, 5.942, 9.63], [-0.188, 12.456, 9.63], [4.828, 0.314, 9.787], [1.348, 6.828, 9.787], [1.358, 0.984, 9.957], [4.58, 7.497, 9.957], [6.118, 1.872, 10.165], [2.626, 8.378, 10.16], [6.303, 3.896, 10.227], [2.85, 10.397, 10.216], [6.066, 6.076, 10.519], [2.648, 12.592, 10.564], [1.594, 3.001, 10.796], [4.809, 9.516, 10.791], [4.37, 3.84, 11.161], [0.929, 10.343, 11.104], [1.527, 6.294, 11.8], [4.825, 12.906, 11.846], [1.192, 0.644, 12.154], [4.297, 7.203, 12.185], [6.573, 4.135, 12.374], [3.103, 10.636, 12.384], [6.231, 6.296, 12.628], [2.911, 12.833, 12.665], [3.329, 1.826, 12.794], [6.467, 8.349, 12.739], [1.339, 2.666, 12.928], [4.539, 9.197, 13.005], [4.651, 3.359, 13.16], [1.128, 9.864, 13.058], [2.604, 4.132, 13.604], [5.941, 10.765, 13.305], [2.766, 6.276, 13.396], [6.174, 12.813, 13.392], [6.159, 1.964, 13.633], [2.5, 8.409, 13.616], [4.779, 5.36, 13.895], [1.521, 11.924, 14.022], [0.742, 6.36, 14.257], [4.21, 12.782, 14.42], [3.772, 14.503, 15.902], [6.417, 15.435, 15.758], [4.962, 17.564, 15.965], [9.017, 16.565, 15.796], [7.568, 18.577, 16.064], [6.001, 20.627, 15.902], [4.339, 22.566, 16.099], [3.495, 19.597, 16.112], [8.642, 21.602, 15.766], [6.847, 23.57, 15.961], [5.2, 25.51, 16.148], [9.418, 24.532, 15.786], [7.952, 13.478, 15.891], [3.411, 13.024, 18.152], [6.008, 14.045, 18.157], [4.418, 16.016, 18.1], [8.541, 15.021, 18.123], [7.011, 16.996, 18.16], [5.482, 19.026, 18.193], [3.862, 21.05, 18.199], [9.585, 17.996, 18.187], [8.018, 20.041, 18.176], [6.46, 22.033, 18.132], [4.795, 24.045, 18.24], [8.941, 23.048, 18.166], [7.374, 25.038, 18.18], [3.968, 14.523, 20.453], [6.526, 15.525, 20.453], [4.939, 17.53, 20.453], [9.084, 16.527, 20.453], [7.497, 18.532, 20.453], [5.911, 20.536, 20.453], [4.324, 22.54, 20.453], [3.353, 19.534, 20.453], [8.469, 21.538, 20.453], [6.882, 23.542, 20.453], [5.296, 25.546, 20.453], [9.44, 24.544, 20.453], [8.112, 13.521, 20.453], [3.482, 13.02, 22.675], [6.04, 14.022, 22.675], [4.454, 16.026, 22.675], [8.598, 15.024, 22.675], [7.011, 17.028, 22.675], [5.425, 19.032, 22.675], [3.839, 21.037, 22.675], [9.569, 18.03, 22.675], [7.983, 20.035, 22.675], [6.397, 22.039, 22.675], [4.81, 24.043, 22.675], [8.954, 23.041, 22.675], [7.368, 25.045, 22.675]]}, "structure_relaxed_by_DFT": {"cell_angstrom": [[6.702, 0.0, 0.0], [-0.258, 13.026, 0.0], [0.0, 0.0, 28.175]], "elements": ["O", "O", "O", "O", "O", "O", "Hf", "Hf", "O", "O", "Hf", "Hf", "Hf", "Hf", "O", "O", "Hf", "Hf", "O", "O", "O", "O", "O", "O", "O", "O", "O", "O", "O", "O", "Hf", "Hf", "O", "O", "Hf", "Hf", "Hf", "Hf", "O", "O", "Hf", "Hf", "O", "O", "O", "O", "O", "O", "O", "O", "O", "O", "O", "O", "Hf", "Hf", "O", "O", "Hf", "Hf", "Hf", "Hf", "O", "O", "Hf", "Hf", "O", "O", "O", "O", "O", "O", "Mo", "Mo", "Mo", "Mo", "Mo", "Mo", "Mo", "Mo", "Mo", "Mo", "Mo", "Mo", "Mo", "Mo", "Mo", "Mo", "Mo", "Mo", "Mo", "Mo", "Mo", "Mo", "Mo", "Mo", "Mo", "Mo", "Mo", "Mo", "Mo", "Mo", "Mo", "Mo", "Mo", "Mo", "Mo", "Mo", "Mo", "Mo", "Mo", "Mo", "Mo", "Mo", "Mo", "Mo", "Mo", "Mo", "Mo", "Mo", "Mo", "Mo", "Mo", "Mo"], "positions_angstrom": [[1.703, 1.59, 5.5], [4.925, 8.103, 5.5], [4.651, 2.442, 5.941], [1.171, 8.955, 5.941], [3.186, 5.781, 6.031], [6.408, 12.294, 6.031], [6.648, 1.502, 6.378], [3.168, 8.015, 6.378], [0.093, 3.618, 6.38], [3.315, 10.131, 6.38], [4.805, 4.388, 6.647], [1.325, 10.902, 6.647], [1.404, 5.097, 6.925], [4.626, 11.61, 6.925], [6.168, 5.974, 6.684], [2.688, 12.487, 6.684], [3.057, 1.513, 6.936], [6.279, 8.026, 6.936], [2.854, 3.661, 7.434], [6.076, 10.174, 7.434], [5.052, 0.548, 7.64], [1.572, 7.061, 7.64], [1.117, 1.445, 7.983], [4.339, 7.959, 7.983], [5.04, 4.091, 8.615], [1.56, 10.605, 8.615], [1.119, 4.788, 8.985], [4.341, 11.302, 8.985], [3.332, 1.727, 9.221], [-0.148, 8.24, 9.221], [3.088, 3.913, 9.527], [6.31, 10.426, 9.527], [3.292, 5.942, 9.63], [-0.188, 12.456, 9.63], [4.828, 0.314, 9.787], [1.348, 6.828, 9.787], [1.358, 0.984, 9.957], [4.58, 7.497, 9.957], [6.113, 1.876, 10.138], [2.614, 8.376, 10.14], [6.303, 3.897, 10.233], [2.85, 10.392, 10.222], [6.048, 6.067, 10.482], [2.632, 12.593, 10.529], [1.586, 3.003, 10.771], [4.8, 9.512, 10.735], [4.361, 3.838, 11.145], [0.931, 10.349, 11.085], [1.511, 6.255, 11.756], [4.81, 12.9, 11.796], [1.183, 0.65, 12.126], [4.288, 7.203, 12.153], [6.556, 4.12, 12.353], [3.098, 10.618, 12.354], [6.217, 6.296, 12.608], [2.913, 12.833, 12.646], [3.315, 1.819, 12.764], [6.473, 8.338, 12.682], [1.315, 2.671, 12.916], [4.546, 9.212, 13.001], [4.64, 3.338, 13.145], [1.124, 9.848, 13.05], [2.601, 4.126, 13.534], [5.923, 10.773, 13.18], [2.768, 6.274, 13.352], [6.18, 12.79, 13.352], [6.129, 1.934, 13.58], [2.474, 8.375, 13.55], [4.76, 5.353, 13.866], [1.51, 11.925, 13.97], [0.739, 6.312, 14.199], [4.227, 12.777, 14.373], [3.808, 14.451, 15.923], [6.48, 15.394, 15.744], [4.993, 17.519, 15.955], [9.018, 16.508, 15.769], [7.568, 18.547, 16.019], [5.974, 20.569, 15.906], [4.331, 22.502, 16.02], [3.489, 19.516, 16.054], [8.626, 21.541, 15.75], [6.914, 23.525, 15.992], [5.219, 25.449, 16.11], [9.456, 24.497, 15.76], [7.974, 13.401, 15.896], [3.434, 12.976, 18.145], [6.025, 13.994, 18.144], [4.44, 15.972, 18.107], [8.561, 14.976, 18.122], [7.023, 16.967, 18.15], [5.483, 18.986, 18.182], [3.876, 20.99, 18.174], [9.598, 17.962, 18.173], [8.03, 19.989, 18.154], [6.444, 21.987, 18.124], [4.781, 24.002, 18.213], [8.958, 22.996, 18.162], [7.377, 24.996, 18.169], [3.976, 14.479, 20.421], [6.534, 15.481, 20.421], [4.947, 17.485, 20.421], [9.092, 16.483, 20.421], [7.505, 18.487, 20.421], [5.919, 20.491, 20.421], [4.333, 22.495, 20.421], [3.361, 19.489, 20.421], [8.477, 21.493, 20.421], [6.89, 23.497, 20.421], [5.304, 25.501, 20.421], [9.448, 24.499, 20.421], [8.12, 13.477, 20.421], [3.49, 12.976, 22.644], [6.048, 13.978, 22.644], [4.462, 15.982, 22.644], [8.606, 14.98, 22.644], [7.02, 16.984, 22.644], [5.433, 18.988, 22.644], [3.847, 20.992, 22.644], [9.577, 17.986, 22.644], [7.991, 19.99, 22.644], [6.405, 21.994, 22.644], [4.818, 23.998, 22.644], [8.962, 22.996, 22.644], [7.376, 25.0, 22.644]]}, "run_times": ["search of a film's placings with PET-MAD (124 atoms): 146 s on 16 vCPUs (AMD EPYC).", "r²SCAN+rVV10 relaxation of a slab, 5 runs (52 to 124 atoms): 26 to 517 s each on 16 vCPUs (AMD EPYC).", "r²SCAN+rVV10 levels of a slab (124 atoms): 126 s on 16 vCPUs (Intel Xeon)."]}